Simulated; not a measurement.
{"formula": "TiNi14Si", "space_group": "P4/mmm", "property": "magnetic ground state among collinear orders", "method": {"name": "r²SCAN", "program": "dft", "known_error": "On metals of V to Ni other than oxides and halides in our tests, it told rightly whether a magnet has a net moment or is an antiferromagnet in 82 of 96, made strong magnets' net moments 14% too large on average, and gave moments to 13 of 22 that have no magnetic order. Its competing phases and elements may have used any of our builds. Put on one zero, their energies agreed within 0.13 meV per atom in nine of ten, but about one magnetic run in fifty ended in another state."}, "notes": ["The moments are spins alone, and a site's is that within a sphere whose radius is about 0.4 of its atom's shortest bond.", "A label such as Ni1 counts that element's sites, in the structure's order.", "Moments that are too large can reverse the polarisation's sign, as they do in iron.", "In our tests r²SCAN made most magnetic metals' net moments too large, a few by over half. A weak moment can be several times too large, and even a large one may not be real."], "caution": "Some of these results are doubtful; see the notes after them.", "structure": {"cell": {"a": 4.953, "c": 6.997}, "sites": [["Ti", "1a", 0, 0, 0], ["Ni", "1b", 0, 0, 0.5], ["Ni", "1d", 0.5, 0.5, 0.5], ["Ni", "2e", 0, 0.5, 0.5], ["Ni", "2f", 0, 0.5, 0], ["Ni", "8r", 0.2533, 0.2533, 0.2523], ["Si", "1c", 0.5, 0.5, 0]], "relaxed_in": "r²SCAN", "starting_structure": "a calculated one from the Alexandria database"}, "values": {"magnetic_order": "ferromagnetic", "kind_of_order_is_decided_in_this_method": true, "net_moment_μB_per_formula_unit": 6.75, "magnetisation_T": 0.46, "site_moments_μB": {"Ti": -0.22, "Ni1": 0.9, "Ni2": 0.79, "Ni3": 0.74, "Ni4": 0.26, "Ni5": 0.51}, "spin_polarisation_at_fermi_level_percent": -72, "list_of_orders": [{"order": "parallel spins", "energy_meV_per_magnetic_atom": -2.1}, {"order": "no moments", "energy_meV_per_magnetic_atom": 44}]}, "ground_state": {"method": "r²SCAN", "program": "dft", "energy_above_hull_meV_per_atom": 49}, "notes_on_the_results": {"notes": ["By their coarse meshes of k-points, the list's energies can be several meV off.", "The polarisation is averaged over about 0.1 eV, and is negative since it favours the minority spin.", "This is the lowest state found from ten collinear starts. The list's distances and energies, per magnetic atom, are from rougher runs with fewer k-points, on the structure relaxed from parallel spins. With the two compared states relaxed and with the full k-points, the best other state lies 45 meV per magnetic atom higher. The atoms that count as magnetic here are 6/7 of the Ni."]}}